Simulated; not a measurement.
{"formula": "C18H28Br2", "space_group": "P-1", "property": "Bader charges", "method": {"name": "r²SCAN+rVV10, with Bader's analysis of the density", "program": "our DFT code", "known_error": "In our tests on over 100 crystals, our DFT code's and VASP's mean charges of an element differed by 0.01 e in the median, and by about 0.3 e at most, in perchlorates, where our DFT code's match a calculation with all the electrons."}, "notes": ["Sites are numbered by element in the order of the structure's list, and are given only where an element's atoms differ by 0.05 e or more.", "A Bader charge is not an oxidation state: in a salt it's usually smaller, and in an alloy it also counts how the atoms share the space.", "Our own script averages the atoms' charges, and gives any maximum of the density on a bond between two like atoms of a non-metal or metalloid to those atoms.", "The remaining notes are on the crystal's structure and ground state.", "In a crystal of molecules, the gap in r²SCAN+rVV10 was typically 35 to 45% narrower than by G₀W₀ in our tests."], "structure": {"cell": {"a": 6.643, "b": 7.604, "c": 9.659, "alpha": 108.95, "beta": 99.37, "gamma": 108.21}, "sites": [["C", "2i", 0.0329, 0.0358, 0.3043], ["C", "2i", 0.0439, 0.5096, 0.8697], ["C", "2i", 0.1427, 0.0593, 0.8501], ["C", "2i", 0.1708, 0.5978, 0.1358], ["C", "2i", 0.2215, 0.6105, 0.0038], ["C", "2i", 0.2642, 0.1543, 0.3035], ["C", "2i", 0.3714, 0.1685, 0.84], ["C", "2i", 0.4345, 0.2324, 0.4582], ["C", "2i", 0.4526, 0.7248, 0.0053], ["H", "2i", 0.017, 0.8647, 0.6103], ["H", "2i", 0.0387, 0.9164, 0.3431], ["H", "2i", 0.0984, 0.1657, 0.9345], ["H", "2i", 0.1462, 0.9425, 0.8926], ["H", "2i", 0.2633, 0.2808, 0.2725], ["H", "2i", 0.3, 0.6729, 0.2443], ["H", "2i", 0.31, 0.0569, 0.2136], ["H", "2i", 0.3617, 0.2777, 0.7904], ["H", "2i", 0.3997, 0.3412, 0.5469], ["H", "2i", 0.4167, 0.0592, 0.759], ["H", "2i", 0.3966, 0.6938, 0.5433], ["H", "2i", 0.4287, 0.1077, 0.4927], ["H", "2i", 0.4464, 0.8344, 0.9554], ["H", "2i", 0.5039, 0.6203, 0.9249], ["Br", "2i", 0.0951, 0.5159, 0.6829]], "relaxed_in": "r²SCAN+rVV10", "starting_structure": "a measured one from the Crystallography Open Database"}, "values": {"mean_charges_e": {"C": 0.0, "H": 0.0, "Br": -0.09}, "charges_of_unlike_sites_e": {"C1": 0.03, "C2": -0.12, "C3": 0.03, "C4": 0.01, "C5": 0.03, "C6": 0.04, "C7": 0.03, "C8": -0.02, "C9": 0.02, "H1": -0.01, "H2": -0.01, "H3": 0.0, "H4": -0.01, "H5": -0.01, "H6": 0.08, "H7": -0.02, "H8": 0.0, "H9": 0.0, "H10": 0.0, "H11": 0.0, "H12": -0.01, "H13": 0.02, "H14": 0.03}, "mean_basin_volumes_Å3": {"C": 9.0, "H": 6.8, "Br": 32.9}}, "ground_state": {"method": "r²SCAN+rVV10", "program": "our DFT code", "energy_above_hull_meV_per_atom": 65, "magnetic_order": "none"}, "notes_on_the_results": {"notes": ["The remaining notes are on the crystal's structure and ground state.", "Its volume ends 5% smaller than in the measured structure from which it began. The calculation leaves out thermal and zero-point expansion."]}, "run_times": {"this_property": ["Our DFT code, r²SCAN+rVV10 single point with Bader charges (48 atoms, 120 k-points): 37 s on 16 vCPUs (Intel Xeon)."]}}